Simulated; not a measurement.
{"formula": "SrBiO3", "space_group": "P2_1/c", "property": "doping limits", "method": {"name": "r²SCAN supercells of the charged native defects, at one k-point, corrected for their size, and set against HSE06's band edges", "program": "VASP 6.6.1, with our DFT code for the band edges and the permittivity, and pydefect 0.10.1 for the correction", "known_error": "Where two crystals' limits differed by 0.75 eV or more, the one with the lower value had reached the higher measured carrier density in 26 of 26 p-type pairs, mostly against three oxides, and 36 of 47 n-type ones, and in wide gaps the limits can be too hopeful by 0.7 eV or more."}, "notes": ["The limits are from vacancies of Sr, Bi and O; interstitial Sr, Bi and O; the antisites Sr on Bi, Sr on O, Bi on Sr, Bi on O, O on Sr and O on Bi. Net charges are in brackets, with any spin. The elements' usual charges are no guide here, so each is taken with its electrons paired at growing charges of both signs, up to one that is too great for it, and beyond 4 only as far as its ions' full charges lead. One that involves only Sr keeps its usual charge, though. Unpaired electrons are tried where one of those states has a level for them. A listed state needn't be the defect's stable one anywhere in the gap, and at a high charge may include carriers that the host traps beside it. A defect that rebuilds its bonds in a way that wasn't calculated may cost less, which would make a limit too hopeful. The supercell has 80 atoms, and its images lie 11.9 Å apart. There, at one mean-value k-point, away from Γ, VASP relaxed 222 defect structures with PBEsol, and then, with r²SCAN, each defect's best at each charge that it held. A relaxation stops, often at its first step in the second functional, once it is predicted to gain under 4 meV more in the first or 8 meV in the second, and that gain is counted. One that runs out of steps may have up to 50 meV left. The size correction (after Kumagai and Oba) uses a static permittivity of 26 to 37 by axis.", "A limit is the Fermi level at which the first of these native defects costs nothing, and says nothing of whether a dopant dissolves or is shallow.", "The remaining notes are on the crystal's structure and ground state.", "With spin–orbit coupling a gap in r²SCAN is usually too narrow, so it needn't be nearer the real one than the gap without."], "caution": "The crystal's structure or ground state is in some doubt; see the notes after the results.", "structure": {"cell": {"a": 5.947, "b": 6.128, "c": 10.363, "beta": 124.94}, "sites": [["Sr", "4e", 0.2366, 0.0502, 0.7507], ["Bi", "2a", 0, 0, 0], ["Bi", "2d", 0.5, 0, 0.5], ["O", "4e", 0.1298, 0.2154, 0.4413], ["O", "4e", 0.2345, 0.6932, 0.4476], ["O", "4e", 0.3419, 0.0417, 0.2376]], "relaxed_in": "r²SCAN", "starting_structure": "a measured one from the Crystallography Open Database"}, "values": {"host_band_gap_eV": 1.19, "p_type_limit_above_valence_band_eV": 0.21, "n_type_limit_below_conduction_band_eV": 0.54, "growth_for_these_limits": "the one that needs the least gas"}, "ground_state": {"method": "r²SCAN", "program": "our DFT code", "energy_above_hull_meV_per_atom": 0, "magnetic_order": "none"}, "notes_on_the_results": {"notes": ["Aligned by the mean electrostatic potential, HSE06's valence-band top lies 0.36 eV below r²SCAN's, and its conduction-band bottom 0.13 eV above r²SCAN's, whose gap is 0.70 eV with the supercell's settings. These values leave out spin–orbit coupling, which narrows the ground state's gap by 0.10 eV. The chemical potentials are bounded by the crystal's competing phases, calculated in our DFT code with r²SCAN at 0 K, and by O₂ at 1000 K and 1 bar, with free energies from CODATA and the NIST-JANAF tables. Any lower form of its own formula is ignored.", "p-type limit: 0.21 eV, counted from the valence-band top into the gap. With the Fermi level there, the O vacancy (4+) costs nothing. By HSE06's edges that is too near the edge to tell whether p-type doping is hindered. This is with chemical potentials, counted from the elements at 0 K, of −5.39 eV for Sr, −2.23 eV for Bi and −0.78 eV for O, in equilibrium with solid Sr₄Bi₂O₉ (structure by analogy) and solid Sr₂Bi₂O₅ from the Materials Project. By these energies the crystal can't form from O₂ at 1000 K and 1 bar (−1.10 eV for O), so the growth that needs the least of that gas is taken, whether or not it is the best. For p-type doping it is usually the worst.", "In that growth, with the Fermi level at the valence-band top, the formation energies, in the order in which the donors would pin it, are −0.84 eV for the O vacancy (4+), −0.15 eV for interstitial O (4+), −0.03 eV for the O vacancy (2+), 0.32 eV for the Bi vacancy (3+), 0.34 eV for Bi on Sr (+), 0.81 eV for interstitial O (2+), 3.29 eV for Bi on O (7+), 1.96 eV for O on Sr (4+), 3.18 eV for interstitial Bi (5+), 3.44 eV for Bi on O (5+), 2.09 eV for O on Sr (3+, spin 1/2), 2.35 eV for O on Bi (3+), 3.29 eV for Sr on O (4+), 3.46 eV for interstitial Bi (3+), 1.35 eV for the Bi vacancy (+), 4.05 eV for Bi on O (3+), 2.91 eV for O on Bi (2+, spin 1/2), 3.03 eV for O on Sr (2+), 3.34 eV for interstitial Sr (2+), 4.45 eV for interstitial Bi (2+, spin 1/2), 4.64 eV for Sr on O (2+), 3.58 eV for O on Bi (+), 4.41 eV for interstitial Bi (+) and 5.06 eV for Bi on O (+). Where a defect costs more at a greater charge, by these energies it never takes that charge with the Fermi level in the gap. For Sr on O (3+) there is only a rough estimate from PBEsol, by which it would pin the Fermi level later. Around the O vacancy (4+), its 2 nearest Bi (at first 2.13 to 2.33 Å away) move about 0.05 Å inwards, and its nearest Sr (at first 2.53 Å away) moves about 0.15 Å outwards.", "n-type limit: 0.54 eV, counted from the conduction-band bottom into the gap. With the Fermi level there, Sr on Bi (−) costs nothing. This is with chemical potentials, counted from the elements at 0 K, of −5.40 eV for Sr, −2.22 eV for Bi and −0.78 eV for O, in equilibrium with solid SrBi₂O₄ from the Materials Project and solid Sr₂Bi₂O₅ from the Materials Project. By these energies the crystal can't form from O₂ at 1000 K and 1 bar (−1.10 eV for O), so the growth that needs the least of that gas is taken, whether or not it is the best. For p-type doping it is usually the worst.", "In that growth, with the Fermi level at the conduction-band bottom, the formation energies, in the order in which the acceptors would pin it, are −0.54 eV for Sr on Bi (−), −0.71 eV for Sr on Bi (3−), 0.23 eV for the Bi vacancy (5−), 0.31 eV for the Bi vacancy (3−), 0.92 eV for the O vacancy (4−), 0.82 eV for Bi on Sr (3−), 1.17 eV for interstitial O (4−), 0.63 eV for the Sr vacancy (2−), 2.38 eV for O on Bi (7−), 2.13 eV for O on Bi (5−), 0.95 eV for the O vacancy (2−), 1.13 eV for interstitial O (2−), 2.45 eV for O on Sr (4−), 2.24 eV for O on Bi (3−), 2.46 eV for O on Sr (3−, spin 1/2), 1.03 eV for Bi on Sr (−), 2.35 eV for O on Sr (2−), 1.36 eV for the Bi vacancy (−), 6.08 eV for Sr on O (4−), 5.47 eV for Bi on O (3−), 6.05 eV for Sr on O (2−), 3.20 eV for O on Bi (−), 5.01 eV for interstitial Bi (−) and 5.87 eV for Bi on O (−). Where a defect costs more at a greater charge, by these energies it never takes that charge with the Fermi level in the gap. For interstitial Bi (3−), a lower form of Sr on O (2−), a lower form of Sr on O (4−), a lower form of Bi on O (−) and a lower form of Bi on O (3−) there is only a rough estimate from PBEsol, by which each would pin the Fermi level later. Sr on Bi (−) has 6 O at 2.39 to 2.43 Å, where Bi had 6 O at 2.32 Å.", "The O vacancy (+), the O vacancy (3+), interstitial Bi (4+), interstitial O (+), interstitial O (3+), Sr on Bi (+), Bi on Sr (3+), Bi on Sr (2+), Bi on O (4+), Bi on O (6+), O on Sr (+) and O on Sr (5+) are left out, since each doesn't hold that charge here, and takes electrons from the valence band or from distant atoms. The Bi vacancy (4−), the O vacancy (−), interstitial O (3−), Sr on Bi (2−), Sr on O (3−), Bi on O (2−), O on Bi (4−) and O on Bi (6−) are left out, since each doesn't hold that charge here, and gives electrons to the conduction band or to distant atoms. Whether a defect holds a charge was tested only in PBEsol or r²SCAN, so a state that is left out might be held with the Fermi level between r²SCAN's band edge and HSE06's. The p-type limit lies beyond r²SCAN's own band edge, so such a state could pin the Fermi level sooner. A hole or an electron in a wide orbital that is made of a band's own states is taken to move with that band's edge from r²SCAN to HSE06. The formation energies above include that change, which is 0.36 eV for interstitial Bi (2+, spin 1/2).", "The remaining notes are on the crystal's structure and ground state.", "Learned potentials relaxed some other structures of this formula and put them higher, and DFT didn't calculate them, so one may still be lower.", "At its size, the gap in r²SCAN is typically 20 to 40% too narrow, by our tests, and can be under half the real one."]}, "run_times": {"this_property": ["Our DFT code, r²SCAN single point (20 atoms, 126 k-points): 7 s on 16 vCPUs (AMD EPYC).", "Our DFT code, HSE06 single point with band energies (20 atoms, 60 k-points, bands at 6 k-points): 3.0 min on 16 vCPUs (AMD EPYC).", "Our DFT code, r²SCAN single point with band energies (20 atoms, 75 k-points, bands at 4 k-points): 14 s on 4 vCPUs (AMD EPYC).", "Our DFT code, r²SCAN DFPT Γ-point phonons, permittivity and Born charges with their ground state (20 atoms, 72 k-points, further k-points of its own for the field's response): 92 s on 16 vCPUs (AMD EPYC).", "pydefect, finite-size charge corrections, 273 runs: 2 to 4 s each on 4 vCPUs, summing to 12 min.", "Its runs, timed or not, include those on the perfect crystal, and any on an element, but not those behind its hull of competing phases."]}}